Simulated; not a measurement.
{"formula": "C23H30O9", "space_group": "P1", "property": "refractive index and optical absorption", "method": {"name": "r²SCAN+rVV10 by independent particles, moved to HSE06's gap, without excitons, local fields, phonons or spin–orbit coupling", "program": "dft", "known_error": "In our tests on three crystals of molecules or rare-gas atoms the refractive index was 6 to 9% too high, partly because their relaxed cells are denser than the measured ones."}, "notes": ["The onsets rest on HSE06's gap, which is too narrow in such crystals, and leave out excitons, which lower a real edge and so take back much of that error, or reverse it. In our two tests, that gap lay 0.3 and 0.4 eV above the measured edge of absorption.", "Coordinates of k are in the reciprocal axes of the conventional cell.", "The remaining notes are on the crystal's structure and ground state.", "In a crystal of molecules, the gap in r²SCAN+rVV10 was typically 35 to 45% narrower than by G₀W₀ in our tests."], "caution": "Some of these results are doubtful; see the notes after them.", "structure": {"cell": {"a": 8.073, "b": 8.246, "c": 9.524, "alpha": 68.88, "beta": 76, "gamma": 69.11}, "sites": [["C", "1a", 0, 0, 0], ["C", "1a", -0.0357, 0.8465, 0.7129], ["C", "1a", 0.0025, 0.3354, 0.1699], ["C", "1a", 0.124, 0.6295, 0.3057], ["C", "1a", 0.1614, 0.7598, 0.7056], ["C", "1a", 0.1994, 0.2695, 0.1235], ["C", "1a", 0.2411, 0.5919, 0.6939], ["C", "1a", 0.2495, 0.4762, 0.406], ["C", "1a", 0.4335, 0.502, 0.6712], ["C", "1a", 0.4962, 0.824, 0.9388], ["C", "1a", 0.4845, 0.4132, 0.547], ["C", "1a", 0.5116, 1.0127, 0.8728], ["C", "1a", 0.5059, 0.5613, 0.8848], ["C", "1a", 0.5181, 0.9383, 0.3994], ["C", "1a", 0.555, 0.4908, 0.7519], ["C", "1a", 0.6028, 0.0867, 0.3177], ["C", "1a", 0.6772, 0.3778, 0.478], ["C", "1a", 0.7271, 0.2899, 0.3517], ["C", "1a", 0.7509, 0.4039, 0.716], ["C", "1a", 0.809, 0.3695, 0.5642], ["C", "1a", 0.909, 0.5162, 0.0682], ["C", "1a", 0.9214, 0.2375, 0.2937], ["C", "1a", 0.9666, 0.1735, 0.8718], ["H", "1a", 0.0014, 0.1076, 0.3609], ["H", "1a", -0.0186, 0.6138, 0.0486], ["H", "1a", 0.0478, 1.0217, 0.0875], ["H", "1a", 0.1069, 0.8949, 0.9594], ["H", "1a", 0.0192, 0.5845, 0.2927], ["H", "1a", 0.0658, 0.741, 0.356], ["H", "1a", 0.1575, 0.5163, 0.6885], ["H", "1a", 0.2005, 0.6808, 0.1973], ["H", "1a", 0.2276, 0.2878, 0.0015], ["H", "1a", 0.2428, 0.8414, 0.7039], ["H", "1a", 0.2584, 0.1268, 0.184], ["H", "1a", 0.2683, 0.3487, 0.1458], ["H", "1a", 0.3662, 0.5757, 0.9326], ["H", "1a", 0.3786, 0.1044, 0.8465], ["H", "1a", 0.3798, 1.0037, 0.4395], ["H", "1a", 0.4501, 0.2855, 0.5893], ["H", "1a", 0.5506, 0.0505, 0.9556], ["H", "1a", 0.5187, 0.8666, 0.3231], ["H", "1a", 0.5896, 0.4725, 0.9741], ["H", "1a", 0.6041, 1.0272, 0.7681], ["H", "1a", 0.5828, 0.8434, 0.4981], ["H", "1a", 0.6486, 0.3849, 0.2604], ["H", "1a", 0.8265, 0.4877, 0.7223], ["H", "1a", 0.7709, 0.5736, 0.1122], ["H", "1a", 0.9141, 0.5045, -0.0439], ["H", "1a", 0.8803, 0.957, 0.0476], ["H", "1a", 0.8972, 0.7609, 0.6982], ["H", "1a", 0.9312, 0.978, 0.6248], ["H", "1a", 0.9051, 0.8743, 0.821], ["H", "1a", 0.9483, 0.2918, 0.5435], ["O", "1a", 0.0758, 0.255, 0.8076], ["O", "1a", 0.2414, 0.3218, 0.463], ["O", "1a", 0.3765, 0.5336, 0.4273], ["O", "1a", 0.4498, 0.7534, 0.0714], ["O", "1a", 0.5337, 0.7404, 0.8317], ["O", "1a", 0.6127, 0.1648, 0.1827], ["O", "1a", 0.6646, 0.1303, 0.4155], ["O", "1a", 0.7481, 0.5269, 0.4398], ["O", "1a", 0.8001, 0.2305, 0.8348]], "relaxed_in": "r²SCAN+rVV10", "starting_structure": "a measured one from the Crystallography Open Database"}, "values": {"refractive_index_at_long_wavelengths": 1.62, "electronic_permittivity": 2.64, "refractive_index_at_589_nm": 1.65, "refractive_index_at_589_nm_by_polarisation": {"at 40° from c": 1.61, "at 43° from b": 1.65, "at 19° from a": 1.68}, "birefringence_at_long_wavelengths": 0.056, "birefringence_at_589_nm": 0.064, "abbe_number": 39, "onset_of_direct_absorption_at_1_per_μm_eV": 5.02, "onset_above_band_gap_eV": 0.03, "onset_of_direct_absorption_at_10_per_μm_eV": 5.02, "direct_absorption_at_589_nm_per_μm": 0, "efficiency_of_an_ideal_solar_cell_0.5_μm_thick_by_direct_absorption_percent": 0.0}, "ground_state": {"method": "r²SCAN+rVV10", "program": "dft", "energy_above_hull_meV_per_atom": 208, "magnetic_order": "none"}, "notes_on_the_results": {"notes": ["Every transition is moved up by 0.95 eV, which makes the least direct gap 5.02 eV, as in HSE06. The band gap in HSE06 is 4.99 eV, and without phonons nothing is absorbed between the two.", "The transition across r²SCAN+rVV10's least direct gap, at a point near k = (0.4, 0.27, 0.27), is weak: its Kane energy 2|p|²/m is 0.80 eV, as a mean over polarisations. The first transition at that point whose mean Kane energy is 1 eV or more lies 2.82 eV higher. But absorption is strong just above that gap, so the transition across the least direct gap doesn't describe the edge.", "Some polarisation reaches 1 per μm at 5.02 eV, but from 5.32 to 5.65 eV none does, and only at 5.73 eV do they all. The first polarisation lies at 32° from a and the last at 44° from a, 13° apart. In between, the strongest absorption falls back to 0.00 per μm, at 5.38 eV.", "Up to 12 eV, the mean ε₂, smoothed by 0.1 eV, has 6 peaks, of which the lowest in energy and the most prominent are 2.2 at 5.1 eV, 1.5 at 6.4 eV, 1.6 at 7.9 eV and 1.9 at 9.3 eV.", "A weaker band lies below the main absorption, and the onset at 1 per μm may be either's.", "The remaining notes are on the crystal's structure and ground state.", "The crystal's relaxation moved far from the starting structure.", "Its volume ends 12% smaller and its cell's c ends 7% shorter than in the measured structure from which it began. The calculation leaves out thermal and zero-point expansion."]}, "run_times": {"this_property": ["HSE06 single point with band energies (62 atoms, 12 k-points, bands at 7 k-points): 85 s on 16 vCPUs (AMD EPYC).", "r²SCAN+rVV10 single point with independent-particle optics (62 atoms, 36 k-points, 228 bands, k·p interpolation between the k-points): 51 s on 16 vCPUs (AMD EPYC).", "r²SCAN+rVV10 single point with independent-particle optics (62 atoms, 36 k-points, 1 k-point for the optics, 90 empty bands): 51 s on 16 vCPUs (AMD EPYC).", "Together these used 50 vCPU-minutes."]}}